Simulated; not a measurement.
{"formula": "AgBiVO5", "space_group": "P-1", "property": "magnetic ordering temperature, exchange couplings and magnons", "method": {"name": "r²SCAN linear response, with a classical Monte Carlo", "program": "The DFT code and UppASD 6.0.2", "known_error": "Our tests had too few crystals with such spins to give its error."}, "notes": ["The spins are turned slightly, with all the electrons free to relax, and the energy is mapped on E = −Σ J e·e over pairs of unit vectors, so a positive J favours parallel spins.", "The magnons are from linear spin-wave theory without anisotropy.", "The Curie–Weiss temperature is much rougher than an ordering temperature, and can have the wrong sign where couplings compete.", "A coupling's neighbours are the number of such pairs that an atom of its first site has, on average.", "With the same couplings, quantum spins S would have mean-field and Curie–Weiss temperatures (S + 1)/S times as large as these classical ones.", "The values leave out spin–orbit coupling.", "The remaining notes are on the crystal's structure and ground state.", "r²SCAN can choose the wrong magnetic order, or give one to a crystal that really has none."], "caution": "The crystal's structure or ground state is in some doubt; see the notes after the results.", "structure": {"cell": {"a": 5.496, "b": 6.958, "c": 7.067, "alpha": 103.74, "beta": 113.06, "gamma": 98.73}, "sites": [["Ag", "2i", 0.188, 0.1431, 0.2754], ["Bi", "2i", 0.4087, 0.7455, 0.9878], ["V", "2i", 0.1529, 0.674, 0.3701], ["O", "2i", 0.0741, 0.4194, 0.2075], ["O", "2i", 0.1386, 0.2872, 0.6375], ["O", "2i", 0.2393, 0.9847, 0.9055], ["O", "2i", 0.2858, 0.8436, 0.2625], ["O", "2i", 0.3917, 0.7112, 0.6324]], "relaxed_in": "r²SCAN", "starting_structure": "a calculated one from the Open Quantum Materials Database"}, "values": {"neel_temperature_K": 10, "mean_field_temperature_K": 155, "curie_weiss_temperature_K": -144, "model_keeps_the_order": true, "magnon_bandwidth_meV": 45, "fastest_magnon_speed_km_per_s": 26, "slowest_magnon_speed_km_per_s": 5.9, "mean_spins_with_what_they_induce_μB": {"Ag": 0.8}, "chief_couplings": [{"pair": "Ag–Ag", "distance_Å": 3.49, "neighbours": 1, "spins": "opposed", "J_meV": 0.21}, {"pair": "Ag–Ag", "distance_Å": 4.73, "neighbours": 1, "spins": "parallel", "J_meV": 0.21}, {"pair": "Ag–Ag", "distance_Å": 5.03, "neighbours": 1, "spins": "parallel", "J_meV": 0.8}, {"pair": "Ag–Ag", "distance_Å": 5.03, "neighbours": 1, "spins": "parallel", "J_meV": 0.1}, {"pair": "Ag–Ag", "distance_Å": 6.71, "neighbours": 1, "spins": "opposed", "J_meV": -38.2}, {"pair": "Ag–Ag", "distance_Å": 6.96, "neighbours": 2, "spins": "parallel", "J_meV": 0.21}, {"pair": "Ag–Ag", "distance_Å": 7.07, "neighbours": 1, "spins": "opposed", "J_meV": -0.47}, {"pair": "Ag–Ag", "distance_Å": 7.07, "neighbours": 2, "spins": "opposed", "J_meV": 0.01}]}, "ground_state": {"method": "r²SCAN", "program": "dft", "energy_above_hull_meV_per_atom": 56, "magnetic_order": "antiferromagnetic"}, "notes_on_the_results": {"notes": ["In this calculation it is an insulator. Divalent silver is like divalent copper, for which KCuF₃ came out over four times too warm, and it has hardly been tested here.", "All of one atom's couplings add up to: Ag +40.1 meV. In such a sum each counts as positive where it favours this order. The model fades them out between 7 and 14 Å, and each sum is of the faded ones, though the chief couplings are given whole. In the model, parallel spins lie 39 meV per spin above this order, with the structure held.", "In the model this order is stable against every small turn, so no spiral, canting or other order lies lower.", "The response is on a k-mesh of 72 points, with a smearing of 0.05 eV.", "The remaining notes are on the crystal's structure and ground state.", "The ground state's band edges weren't searched for again with spin–orbit coupling, so its gap with that may be too wide.", "Without a U, the gap in r²SCAN of a compound with moments on an open d shell can be several times too narrow."]}, "run_times": {"this_property": ["r²SCAN single point (32 atoms, 40 k-points, spin-polarised, light settings): 13 s on 16 vCPUs (AMD EPYC).", "r²SCAN single point with exchange couplings (32 atoms, 72 k-points, spin-polarised): 8.3 min on 16 vCPUs (Intel Xeon).", "UppASD, classical Heisenberg Monte Carlo temperature scan with the model's ground state and spin waves (4 spins and 190 couplings per cell, supercells of some thousands of spins): 3.0 min on 2 vCPUs (AMD EPYC).", "Together these used 2.4 vCPU-hours."]}}